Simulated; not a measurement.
{"formula": "YAgSe2", "space_group": "P-42_1m", "property": "phonon spectrum", "method": {"name": "harmonic phonons by finite displacements in r²SCAN", "program": "The DFT code for the forces and phonopy 4.13 for the interpolation, with our own scripts for the force constants and sums", "known_error": "In our tests of r²SCAN on insulators without moments, the highest optical frequency at Γ, without any longitudinal shift, was typically 1.3% from the measured one (91 crystals) and the entropy at 298 K 1.2% (62), with nine in ten within about 6 and 4%, but one soft polar mode was 30% too low."}, "notes": ["The force constants are from frozen waves at 7 distinct wavevectors, on a superlattice that is at least 16 Å across.", "The LO–TO splitting is from Born charges and ε∞ found by perturbation theory with r²SCAN.", "The optical frequencies at Γ are without the shift of the longitudinal modes.", "The sums over the modes are given whether or not the crystal survives to each temperature, and leave out anharmonicity and thermal expansion.", "An instability between the calculated wavevectors could be missed, as could a weak one to a uniform strain.", "The Debye temperature is that of a Debye spectrum with the same mean frequency, and can lie far from the usual one, which rests on the sound waves.", "The dispersion's lines are in the reciprocal axes of the conventional cell, and run from Γ up to the wave that doubles the primitive cell. A point with * is interpolated, which is least sure for the lowest branches, and can make a real mode imaginary. At ζ = 0 the longitudinal modes have their shift for that direction.", "The remaining notes are on the crystal's structure and ground state.", "r²SCAN puts Cu's and Ag's filled d levels too high, so such a compound's gap is typically 0.6 to 1.1 eV too narrow, and can close."], "values": {"has_imaginary_modes": false, "highest_frequency_cm-1": 227, "optical_frequencies_at_gamma_cm-1": [37, 59, 59, 74, 76, 79, 79, 104, 138, 138, 141, 141, 147, 154, 160, 167, 168, 168, 180, 180, 197], "highest_longitudinal_frequency_at_gamma_cm-1": 227, "frequencies_at_zone_boundary_cm-1": {"Z": [35, 46, 46, 62, 68, 68, 92, 92, 104, 104, 130, 130, 132, 138, 147, 147, 157, 160, 160, 164, 176, 176, 189, 202], "A": [37, 37, 45, 45, 76, 76, 79, 79, 107, 107, 122, 122, 130, 130, 145, 145, 164, 164, 164, 164, 174, 174, 194, 194], "X": [37, 37, 45, 45, 61, 61, 82, 82, 99, 99, 107, 107, 134, 134, 144, 144, 155, 155, 160, 160, 180, 180, 219, 219], "R": [38, 38, 56, 56, 69, 69, 82, 82, 86, 86, 127, 127, 139, 139, 150, 150, 159, 159, 174, 174, 182, 182, 184, 184], "M": [46, 46, 49, 49, 49, 49, 59, 59, 98, 98, 123, 123, 142, 142, 148, 148, 159, 159, 164, 164, 185, 185, 190, 190]}, "dispersion_cm-1": {"(ζ, 0, 0)": {"ζ = 0": [0, 0, 0, 37, 59, 60, 74, 76, 79, 79, 104, 138, 139, 141, 147, 154, 159, 160, 167, 168, 169, 180, 197, 227], "ζ = 1/8*": [13, 16, 24, 37, 60, 62, 70, 77, 79, 81, 106, 135, 138, 141, 149, 152, 157, 160, 163, 164, 173, 180, 201, 227], "ζ = 1/4*": [25, 29, 37, 43, 62, 62, 72, 79, 81, 83, 110, 131, 134, 140, 147, 152, 153, 158, 160, 162, 177, 180, 207, 225], "ζ = 3/8*": [33, 38, 39, 49, 59, 63, 81, 83, 88, 89, 109, 122, 132, 137, 143, 147, 155, 156, 159, 161, 179, 180, 214, 222], "ζ = 1/2": [37, 37, 45, 45, 61, 61, 82, 82, 99, 99, 107, 107, 134, 134, 144, 144, 155, 155, 160, 160, 180, 180, 219, 219]}, "(ζ, ζ, 0)": {"ζ = 0": [0, 0, 0, 37, 59, 60, 74, 76, 79, 79, 104, 138, 139, 141, 147, 154, 159, 160, 167, 168, 169, 180, 197, 227], "ζ = 1/8*": [19, 19, 34, 38, 59, 64, 69, 74, 79, 85, 108, 131, 139, 142, 148, 151, 154, 158, 162, 169, 172, 180, 202, 226], "ζ = 1/4*": [33, 34, 40, 47, 59, 59, 66, 80, 88, 99, 110, 115, 141, 144, 145, 148, 152, 156, 161, 169, 174, 182, 202, 220], "ζ = 3/8*": [42, 42, 44, 49, 54, 54, 60, 74, 93, 97, 118, 121, 142, 143, 147, 147, 154, 158, 160, 166, 177, 184, 195, 206], "ζ = 1/2": [46, 46, 49, 49, 49, 49, 59, 59, 98, 98, 123, 123, 142, 142, 148, 148, 159, 159, 164, 164, 185, 185, 190, 190]}, "(0, 0, ζ)": {"ζ = 0": [0, 0, 0, 37, 59, 59, 74, 76, 79, 79, 104, 138, 138, 141, 141, 154, 160, 167, 168, 168, 180, 180, 194, 223], "ζ = 1/8*": [20, 20, 34, 36, 59, 59, 75, 80, 80, 86, 106, 134, 134, 143, 143, 153, 163, 167, 168, 168, 177, 177, 193, 221], "ζ = 1/4*": [36, 36, 36, 54, 61, 61, 82, 82, 91, 106, 113, 126, 126, 145, 145, 150, 165, 165, 165, 168, 174, 174, 190, 214], "ζ = 3/8*": [35, 44, 44, 60, 66, 66, 87, 87, 113, 113, 115, 123, 125, 144, 146, 146, 162, 162, 164, 164, 175, 175, 188, 207], "ζ = 1/2": [35, 46, 46, 62, 68, 68, 92, 92, 104, 104, 130, 130, 132, 138, 147, 147, 157, 160, 160, 164, 176, 176, 189, 202]}}, "density_of_states": {"bin_width_cm-1": 20, "percent_of_modes": [0, 7, 11, 12, 10, 6, 9, 18, 18, 5, 4, 0]}, "mean_frequency_cm-1": 119, "mean_frequency_by_element_cm-1": {"Ag": 72, "Y": 131, "Se": 137}, "debye_temperature_of_the_mean_frequency_K": 229, "widest_gap_cm-1": 0, "zero_point_energy_meV_per_atom": 22.2, "vibrational_free_energy_meV_per_atom": {"50 K": 21, "100 K": 14, "200 K": -12, "298 K": -51, "600 K": -212, "1000 K": -486}, "vibrational_entropy_J_per_K_mol_atoms": {"50 K": 7.0, "100 K": 17.7, "200 K": 32.7, "298 K": 42.1, "600 K": 59.3, "1000 K": 72.0}, "isochoric_heat_capacity_J_per_K_mol_atoms": {"50 K": 11.2, "100 K": 19.2, "200 K": 23.2, "298 K": 24.1, "600 K": 24.7, "1000 K": 24.9}, "isochoric_specific_heat_at_298_K_J_per_g_K": 0.272, "mean_on_site_force_constant_N_per_m": {"Ag": 42, "Y": 102, "Se": 97}, "rms_displacement_along_one_axis_at_298_K_Å": {"Ag": 0.152, "Y": 0.098, "Se": 0.101}, "rms_displacement_along_one_axis_at_0_K_Å": {"Ag": 0.052, "Y": 0.042, "Se": 0.044}, "rms_displacement_by_axis_at_298_K_Å": {"Ag": {"c": 0.182, "perpendicular to c": 0.135}, "Y": {"c": 0.097, "perpendicular to c": 0.098}, "Se": {"c": 0.102, "perpendicular to c": 0.101}}}, "structure": {"cell": {"a": 6.781, "c": 4.281}, "sites": [["Ag", "2a", 0, 0, 0], ["Y", "2c", 0, 0.5, 0.2171], ["Se", "4e", 0.2015, 0.7015, 0.7245]], "relaxed_in": "r²SCAN", "starting_structure": "a calculated one from the Alexandria database"}, "ground_state": {"method": "r²SCAN", "program": "dft", "energy_above_hull_meV_per_atom": 0, "magnetic_order": "none"}, "notes_on_the_results": {"notes": ["The zone's boundary is listed only where a wave doubles the cell. The softest mode there has 91% of its kinetic energy on Ag, and moves the atoms mostly along c. Ag moves furthest.", "The spectrum has no gap wider than 6 cm⁻¹."]}, "run_times": {"this_property": ["r²SCAN single point, 9 runs (8 atoms, 128 k-points): 13 to 28 s each on 4 vCPUs (AMD EPYC), summing to 3.5 min.", "r²SCAN single point, 38 runs: from 16 s (16 atoms, 64 k-points) to 47 s (32 atoms, 32 k-points) on 16 vCPUs (AMD EPYC), summing to 16 min.", "r²SCAN DFPT permittivity and Born charges with their ground state (8 atoms, 128 k-points, further k-points of its own for the field's response): 43 s on 16 vCPUs (AMD EPYC).", "phonopy, phonon spectrum and thermal properties from given force constants (8 atoms): 2 s on 4 vCPUs (AMD EPYC).", "phonopy, phonon density of states from given force constants (8 atoms): 3 s on 4 vCPUs (AMD EPYC).", "phonopy, phonon dispersion from given force constants (8 atoms): 2 s on 4 vCPUs (AMD EPYC).", "Together these used 4.6 vCPU-hours."]}}